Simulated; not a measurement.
{"series": "Al(CH3CH(CH2)CH3)I* (CH3CH(CH2)CH3 is isobutyl, C4H9), on the clean faces of conductors", "what_changes": "the face", "about": "These values are gathered from the members' own records, and the series may have further members that aren't given here. A pair of members is compared in the methods that have both. The methods disagree on it if two put it in opposite orders, each by more than any stated margin, and it's otherwise too close to tell if one is within that margin. Signs are counted likewise. A percentage is null where the mean size is within the margin. Agreement between methods doesn't show that they're right.", "quantities": [{"quantity": "the energy of Al(solid) + 4 CH4(g) + HI(g) → Al(CH3CH(CH2)CH3)I* + 4 H2(g), in eV", "methods_and_checks": ["Plane-wave PAW DFT. rev-vdW-DF2 made the structures and vibrations, from starts that learned potentials proposed, and r²SCAN+rVV10, optB88-vdW and RPBE are single points on those structures. optB88-vdW is close kin to rev-vdW-DF2, so their agreement shows little, and RPBE has no dispersion, so it binds large fragments too weakly. A star marks what is adsorbed. Each fragment is alone in its cell on a clean face, where a film that grows is crowded and rough. Energies are electronic, with no zero-point energy unless they say so. Against 9 binding energies of H, O and small molecules on Ru, Rh and Ir, derived from measurements, the mean absolute error was 0.33 eV (29% of the mean size) in rev-vdW-DF2, 0.49 (43%) in r²SCAN+rVV10, 0.33 (29%) in optB88-vdW and 0.29 (25%) in RPBE. In rev-vdW-DF2, all of them were too strong. RPBE's error is mostly that of NH₃ and two alkanes, which it binds too weakly or not at all. In rev-vdW-DF2, 7 differences between them of over 0.2 eV (0.61 on average) were 25% off, and 100% had the right sign. So rev-vdW-DF2 missed our pass mark (0.2 eV and 25%, with differences under 50% off and 85% right in sign). Trends between faces are barely tested. No measured case had a halogen, a precursor or a large ligand, or was on Mo or a compound. In all 26 whole reactions that were checked against tabulated enthalpies (of metal halides, carbonyls and RuO₄), all four methods put the way from the gaseous precursor to the film too far uphill, by a mean 1.6 to 1.9 eV a molecule (47% to 57% of the mean size). Their spread doesn't show this error, and how it's shared among the steps is unknown."], "members": [{"member": "Al₃Sc(111)", "rev-vdW-DF2": -0.04, "r²SCAN+rVV10": 0.18, "optB88-vdW": -0.25, "RPBE": 1.5}, {"member": "Al₃Ta(110)", "rev-vdW-DF2": 0.29, "r²SCAN+rVV10": 0.52, "optB88-vdW": 0.13, "RPBE": 1.75}, {"member": "Al₃Ti(110)", "note": "In DFT 1 of its 5 starts didn't stay whole, and the lowest of those became Al(CH3CH(CH2)CH3)* + I*, so this minimum may be a high and short-lived one, whose energy is no guide to how strongly the face binds it.", "rev-vdW-DF2": 0.07, "r²SCAN+rVV10": 0.29, "optB88-vdW": -0.09, "RPBE": 1.5}, {"member": "D0₂₃-ZrAl₃(110)", "rev-vdW-DF2": 0.04, "r²SCAN+rVV10": 0.29, "optB88-vdW": -0.12, "RPBE": 1.47}, {"member": "γ-TiAl(110)", "note": "In DFT 1 of its 5 starts didn't stay whole, and the lowest of those became Al(CH3CH(CH2)CH3)* + I*, so this minimum may be a high and short-lived one, whose energy is no guide to how strongly the face binds it.", "rev-vdW-DF2": 0.03, "r²SCAN+rVV10": 0.22, "optB88-vdW": -0.15, "RPBE": 1.46}, {"member": "θ-CuAl₂(001)", "rev-vdW-DF2": 0.3, "r²SCAN+rVV10": 0.58, "optB88-vdW": 0.01, "RPBE": 1.66}, {"member": "θ-CuAl₂(101)", "rev-vdW-DF2": 0.35, "r²SCAN+rVV10": 0.5, "optB88-vdW": 0.13, "RPBE": 1.8}], "agreement": {"margin": 0.05, "all methods but RPBE": {"on_each_member's_sign": {"agree": 2, "disagree": 4, "too_close_to_tell": 1}, "on_each_pair's_order": {"agree": 14, "disagree": 2, "too_close_to_tell": 5}}, "all methods": {"on_each_member's_sign": {"agree": 2, "disagree": 4, "too_close_to_tell": 1}, "on_each_pair's_order": {"agree": 12, "disagree": 2, "too_close_to_tell": 7}}, "r²SCAN+rVV10 against rev-vdW-DF2": {"on_each_member's_sign": {"agree": 4, "disagree": 0, "too_close_to_tell": 3}, "on_each_pair's_order": {"agree": 14, "disagree": 0, "too_close_to_tell": 7}, "mean_difference": 0.22, "mean_absolute_difference_as_percent_of_the_mean_size": 137.5, "mean_absolute_difference_in_changes_between_members_as_percent_of_their_mean_size": 26.5}, "optB88-vdW against rev-vdW-DF2": {"on_each_member's_sign": {"agree": 2, "disagree": 1, "too_close_to_tell": 4}, "on_each_pair's_order": {"agree": 15, "disagree": 0, "too_close_to_tell": 6}, "mean_difference": -0.197, "mean_absolute_difference_as_percent_of_the_mean_size": 123.2, "mean_absolute_difference_in_changes_between_members_as_percent_of_their_mean_size": 28.6}, "RPBE against rev-vdW-DF2": {"on_each_member's_sign": {"agree": 4, "disagree": 0, "too_close_to_tell": 3}, "on_each_pair's_order": {"agree": 12, "disagree": 0, "too_close_to_tell": 9}, "mean_difference": 1.44, "mean_absolute_difference_as_percent_of_the_mean_size": 901.8, "mean_absolute_difference_in_changes_between_members_as_percent_of_their_mean_size": 31.6}}}]}